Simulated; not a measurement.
{"formula": "AmV(PO4)2", "space_group": "C2/m", "property": "relaxed structure and formation energy", "method": {"name": "r²SCAN+U (U = 1 eV on V)", "program": "dft", "known_error": "On oxides and halides with a U in our tests, it missed measured formation enthalpies by 0.03 eV per atom and volumes by 1% on average."}, "notes": ["DFT took every step of the relaxation. No distortion of lower symmetry was looked for, except any that an order of spins or orbitals brings, so the crystal may be unstable against one.", "The values with spin–orbit coupling rest on a further run, with no atom moved and the spins started along c. All the others leave it out. With Pa to Cm we haven't tested the coupling's effect on the formation energy against measurement, and it can differ much between functionals and between programs.", "The hull is built from a list of measured and predicted phases of these elements, in the same method. Most of those were relaxed by a learned potential and then loosely by DFT, which in a few left the potential's cell as it was.", "The energies of the metals with a U, and of O₂, F₂ and Cl₂, each have a shift that is fitted to measured formation enthalpies.", "The density takes Am's mass number as 243.", "A label such as O1 counts that element's sites, in the structure's order.", "Our list of phases has no other structure of this formula, so none was compared.", "Nearly all the compounds of Am from which the hull is built are copies of like elements' compounds, so a missing competing phase is likelier than usual.", "A partly filled 5f shell has several states in r²SCAN, and a calculation can end in one that is up to 0.1 eV per atom above the lowest, with another gap and another ranking of the magnetic orders. In our tests against measurement, r²SCAN bound trivalent americium too weakly, by about 0.8 eV for each Am atom, and tetravalent by 0.4. So it can make americium divalent where it really isn't.", "The moments on americium are the spins alone, without the orbital moment. In trivalent americium, the usual kind, the orbital moment cancels the spin, so americium may really have no moment.", "Americium has no stable isotope, so this crystal is radioactive.", "Its gap is called direct or indirect in the zone of the magnetic cell, which is twice as large as the crystal's primitive cell and folds its bands. r²SCAN puts the filled 5f levels of americium too high and the empty ones too low, so the real gap may be much wider than r²SCAN's, as it was by 1.5 to 2 eV in our tests of three dioxides.", "r²SCAN+U can choose the wrong magnetic order, or give one to a crystal that really has none."], "caution": "Some of these results are doubtful; see the notes after them.", "structure": {"cell": {"a": 7.937, "b": 5.226, "c": 7.126, "beta": 94.18}, "sites": [["Am", "2a", 0, 0, 0], ["V", "2c", 0, 0, 0.5], ["P", "4i", 0.3679, 0, 0.7278], ["O", "4i", 0.2395, 0, 0.56], ["O", "4i", 0.2991, 0, 0.9228], ["O", "8j", 0.0214, 0.2556, 0.2831]], "relaxed_in": "r²SCAN+U (U = 1 eV on V)", "before_relaxation": {"source": "a guess, made by putting other elements into another crystal's structure, with its cell estimated from like compounds, by learned potentials and a fit to DFT's volumes", "space_group": "C2/m", "cell": {"a": 7.937, "b": 5.159, "c": 7.112, "beta": 92.95}, "sites": [["Am", "2a", 0, 0, 0], ["V", "2c", 0, 0, 0.5], ["P", "4i", 0.3637, 0, 0.7231], ["O", "4i", 0.2314, 0, 0.5613], ["O", "4i", 0.2952, 0, 0.917], ["O", "8j", 0.027, 0.2556, 0.2936]]}}, "values": {"formation_energy_eV_per_atom": -2.813, "energy_above_hull_meV_per_atom": 22, "band_gap_eV": 0.59, "gap_is_direct": false, "least_direct_gap_eV": 0.62, "density_g_per_cm3": 5.45, "volume_Å3_per_atom": 12.28, "magnetic_order": "antiferromagnetic", "kind_of_order_is_decided_in_this_method": true, "net_moment_μB_per_formula_unit": 0.0, "formation_energy_with_spin_orbit_eV_per_atom": -2.818, "band_gap_with_spin_orbit_eV": 0.56, "dimensions_of_bonding": 3, "is_polar": false, "nearest_neighbours_Å": {"P–O": 1.51, "V–O": 1.92, "Am–O": 2.42}, "neighbours": {"Am": "10 O (4 at 2.42, 2 at 2.48 and 4 at 3.09 Å)", "V": "6 O (2 at 1.92 and 4 at 2.06 Å) [VO₆ octahedron, angles 81 to 99°]", "P": "4 O (1 at 1.51, 1 at 1.53 and 2 at 1.56 Å)", "O1": "1 P at 1.51 Å and 1 V at 1.92 Å (P–O–V 141°)", "O2": "1 P at 1.53 Å and 3 Am (1 at 2.48 and 2 at 3.09 Å)", "O3": "1 P at 1.56 Å, 1 V at 2.06 Å (P–O–V 130°) and 1 Am at 2.42 Å"}, "shortest_distances_of_other_pairs_Å": {"Am–P": 3.38, "Am–V": 3.56}, "lowest_mixture_of_other_formulas": [{"formula": "AmPO4", "space_group": "P2_1/c", "share_of_atoms": 0.5, "formation_energy_eV_per_atom": -3.096, "structure_is_by_analogy": true}, {"formula": "VPO4", "space_group": "Cmcm", "share_of_atoms": 0.5, "formation_energy_eV_per_atom": -2.574, "structure_is_from": "the Materials Project"}], "energy_above_that_mixture_meV_per_atom": 22}, "notes_on_the_results": {"notes": ["Through its 10 O, Am shares edges with 6 Am, 2 V and 4 P, and corners with 2 P. Through its 6 O, V shares edges with 2 Am, and corners with 6 P. Through its 4 O, P shares edges with 2 Am, and corners with 1 Am and 3 V.", "The formation energy is relative to distorted double hcp Am (antiferromagnetic in r²SCAN, unlike the real metal), V's fitted energy, black P (measured enthalpies usually start from red P or else from white P, which lies higher) and O₂'s fitted energy.", "The relaxed crystal is itself among the listed phases, one built by analogy with a form of EuVP₂O₈.", "In its magnetic order, a distortion strains the crystal by up to 0.2%, which is averaged out in the structure that is given.", "Occupations of the d shells' natural orbitals, out of 1 for each spin, with U = 1 eV on V: V, majority 0.99 × 2, 0.24, 0.20, 0.15 and minority 0.21, 0.18, 0.10, 0.07, 0.05.", "The electrons with a U may settle in several states, and this is the lowest that a search found in this cell.", "Spin–orbit coupling changes the gap by at most a third, and on average narrows the direct gaps by under a third of the least one, so the bands are taken not to be inverted by it."]}, "run_times": {"relaxation_and_ground_state": ["r²SCAN+U single point, 4 runs (12 atoms, spin-polarised): from 45 s to 4.3 min (both of those: 60 k-points) on 4 vCPUs (Intel Xeon), summing to 7.2 min.", "r²SCAN+U single point, 19 runs (spin-polarised): from 7 s (24 atoms, 24 k-points, light settings) to 81 s (24 atoms, 144 k-points) on 16 vCPUs, summing to 8.6 min.", "r²SCAN+U search for the lowest filling of the orbitals, 3 runs (spin-polarised, light settings): from 28 s (24 atoms, 12 k-points) to 2.6 min (12 atoms, 18 k-points) on 4 vCPUs (Intel Xeon), summing to 4.2 min.", "r²SCAN+U relaxation, 7 runs (spin-polarised): from 60 s (12 atoms, 120 k-points, 7 steps) to 13 min (12 atoms, 288 k-points, 12 steps) on 16 vCPUs, summing to 40 min.", "r²SCAN+U single point with band energies, 3 runs (24 atoms, spin-polarised): from 40 s (48 k-points, bands at 15 k-points) to 3.0 min (144 k-points, bands at 249 k-points) on 16 vCPUs (Intel Xeon), summing to 5.0 min.", "r²SCAN+U+SOC single point with band energies, 2 runs (24 atoms, 48 k-points): 7.1 min (bands at 15 k-points) and 40 min (with a search for the band edges over many further k-points) on 16 vCPUs (Intel Xeon).", "Together these used 28 vCPU-hours."]}}